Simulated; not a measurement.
{"series": "On GaF₃(01-12) at its sixfold site, one Ga atom takes one acac after another", "what_changes": "their number", "about": "These values are gathered from the members' own records, and the series may have further members that aren't given here. A pair of members is compared in the methods that have both. The methods disagree on it if two put it in opposite orders, each by more than any stated margin, and it's otherwise too close to tell if one is within that margin. Signs are counted likewise. A percentage is null where the mean size is within the margin. Agreement between methods doesn't show that they're right.", "quantities": [{"quantity": "the energy to take up the last ligand from its acid, in eV", "methods_and_checks": ["A model of a step in thermal atomic layer etching. Materials and reagents are varied systematically, so this pair needn't be a known or workable etch. Each value is the energy of its equation's right side less the left, so a large positive one is a very unfavourable step. What isn't in square brackets is a gas. Each gas is the one written molecule, though some would condense or form dimers, as those of Al and Ga do strongly. Plane-wave PAW DFT, with no zero-point terms. Learned potentials proposed the structures, r²SCAN+rVV10 converged them, and any other method is a single point on those. RPBE has no dispersion term, so can put a state that dispersion binds, as it does a large adsorbed molecule, far too high. This sort missed our check against the temperatures at which chlorosilanes and TiCl₄ begin to etch fluoride powders, which tests only an order. Over 17 cases, the energy of an atom's whole removal from one flat face in r²SCAN+rVV10 put 28 of 38 like pairs (74%) in the measured order, where the mark was 75% and chance gives 50%. Those cases rest on seven slabs, and no other ligand or sort of surface was tested. With two or more ligands on the atom, one search alone can miss a far lower form. "], "members": [{"member": "1", "note": "[surface] + Hacac → [Ga with 1 acac] + HF. acac is acetylacetonate.", "r²SCAN+rVV10": -1.24, "HSE06-D3(BJ)": -1.16, "rev-vdW-DF2": -1.01, "RPBE": -0.17, "ωB97M-V": -1.33}, {"member": "2", "note": "[Ga with 1 acac] + Hacac → [Ga with 2 acac] + HF. acac is acetylacetonate. By a learned potential, the surface with 2 acac on its Ga atom and 2 F fewer is metastable by about 0.6 eV.", "r²SCAN+rVV10": -0.46, "HSE06-D3(BJ)": -0.24, "rev-vdW-DF2": -0.18, "RPBE": 1.35, "ωB97M-V": -0.57}, {"member": "3", "note": "[Ga with 2 acac] + Hacac → [Ga with 3 acac] + HF. With 3 acac, the Ga atom has moved 2.1 Å from its site, and is already partly removed. acac is acetylacetonate. By a learned potential, the surface with 3 acac on its Ga atom and 3 F fewer is metastable by about 2.1 eV. Its own record lists a doubt.", "r²SCAN+rVV10": 1.12, "HSE06-D3(BJ)": 0.9, "rev-vdW-DF2": 1.06, "RPBE": 1.37, "ωB97M-V": 0.99}], "agreement": {"margin": 0.03, "all methods but RPBE": {"on_each_member's_sign": {"agree": 3, "disagree": 0}, "on_each_pair's_order": {"agree": 3, "disagree": 0}}, "all methods": {"on_each_member's_sign": {"agree": 2, "disagree": 1}, "on_each_pair's_order": {"agree": 2, "disagree": 0, "too_close_to_tell": 1}}, "HSE06-D3(BJ) against r²SCAN+rVV10": {"on_each_member's_sign": {"agree": 3, "disagree": 0}, "on_each_pair's_order": {"agree": 3, "disagree": 0}, "mean_difference": 0.0267, "mean_absolute_difference_as_percent_of_the_mean_size": 18.4, "mean_absolute_difference_in_changes_between_members_as_percent_of_their_mean_size": 18.6}, "rev-vdW-DF2 against r²SCAN+rVV10": {"on_each_member's_sign": {"agree": 3, "disagree": 0}, "on_each_pair's_order": {"agree": 3, "disagree": 0}, "mean_difference": 0.15, "mean_absolute_difference_as_percent_of_the_mean_size": 20.2, "mean_absolute_difference_in_changes_between_members_as_percent_of_their_mean_size": 14.4}, "ωB97M-V against r²SCAN+rVV10": {"on_each_member's_sign": {"agree": 3, "disagree": 0}, "on_each_pair's_order": {"agree": 3, "disagree": 0}, "mean_difference": -0.11, "mean_absolute_difference_as_percent_of_the_mean_size": 11.7, "mean_absolute_difference_in_changes_between_members_as_percent_of_their_mean_size": 1.7}, "RPBE against r²SCAN+rVV10": {"on_each_member's_sign": {"agree": 2, "disagree": 1}, "on_each_pair's_order": {"agree": 2, "disagree": 0, "too_close_to_tell": 1}, "mean_difference": 1.04, "mean_absolute_difference_as_percent_of_the_mean_size": 111.0, "mean_absolute_difference_in_changes_between_members_as_percent_of_their_mean_size": 66.1}}}, {"quantity": "the energy for the atom to leave with its ligands, in eV", "methods_and_checks": ["A model of a step in thermal atomic layer etching. Materials and reagents are varied systematically, so this pair needn't be a known or workable etch. Each value is the energy of its equation's right side less the left, so a large positive one is a very unfavourable step. What isn't in square brackets is a gas. Each gas is the one written molecule, though some would condense or form dimers, as those of Al and Ga do strongly. Plane-wave PAW DFT, with no zero-point terms. Learned potentials proposed the structures, r²SCAN+rVV10 converged them, and any other method is a single point on those. RPBE has no dispersion term, so can put a state that dispersion binds, as it does a large adsorbed molecule, far too high. This sort missed our check against the temperatures at which chlorosilanes and TiCl₄ begin to etch fluoride powders, which tests only an order. Over 17 cases, the energy of an atom's whole removal from one flat face in r²SCAN+rVV10 put 28 of 38 like pairs (74%) in the measured order, where the mark was 75% and chance gives 50%. Those cases rest on seven slabs, and no other ligand or sort of surface was tested. With two or more ligands on the atom, one search alone can miss a far lower form. "], "members": [{"member": "1", "note": "[Ga with 1 acac] → [vacancy] + GaF₂(acac). In r²SCAN+rVV10 the vacancy can heal by 1.0 eV.", "r²SCAN+rVV10": 4.81, "HSE06-D3(BJ)": 4.2, "rev-vdW-DF2": 3.73, "RPBE": 1.5, "ωB97M-V": 4.6}, {"member": "2", "note": "[Ga with 2 acac] → [vacancy] + GaF(acac)₂. By a learned potential, the surface with 2 acac on its Ga atom and 2 F fewer is metastable by about 0.6 eV. In r²SCAN+rVV10 the vacancy can heal by 1.0 eV.", "r²SCAN+rVV10": 5.24, "HSE06-D3(BJ)": 4.45, "rev-vdW-DF2": 3.98, "RPBE": 0.43, "ωB97M-V": 5.1}, {"member": "3", "note": "[Ga with 3 acac] → [vacancy] + Ga(acac)₃. With 3 acac, the Ga atom has moved 2.1 Å from its site, and is already partly removed. By a learned potential, the surface with 3 acac on its Ga atom and 3 F fewer is metastable by about 2.1 eV. In r²SCAN+rVV10 the vacancy can heal by 1.0 eV. Its own record lists a doubt.", "r²SCAN+rVV10": 3.97, "HSE06-D3(BJ)": 3.46, "rev-vdW-DF2": 2.86, "RPBE": -0.65, "ωB97M-V": 3.92}], "agreement": {"margin": 0.03, "all methods but RPBE": {"on_each_member's_sign": {"agree": 3, "disagree": 0}, "on_each_pair's_order": {"agree": 3, "disagree": 0}}, "all methods": {"on_each_member's_sign": {"agree": 2, "disagree": 1}, "on_each_pair's_order": {"agree": 2, "disagree": 1}}, "HSE06-D3(BJ) against r²SCAN+rVV10": {"on_each_member's_sign": {"agree": 3, "disagree": 0}, "on_each_pair's_order": {"agree": 3, "disagree": 0}, "mean_difference": -0.637, "mean_absolute_difference_as_percent_of_the_mean_size": 13.6, "mean_absolute_difference_in_changes_between_members_as_percent_of_their_mean_size": 22.0}, "rev-vdW-DF2 against r²SCAN+rVV10": {"on_each_member's_sign": {"agree": 3, "disagree": 0}, "on_each_pair's_order": {"agree": 3, "disagree": 0}, "mean_difference": -1.15, "mean_absolute_difference_as_percent_of_the_mean_size": 24.6, "mean_absolute_difference_in_changes_between_members_as_percent_of_their_mean_size": 14.2}, "ωB97M-V against r²SCAN+rVV10": {"on_each_member's_sign": {"agree": 3, "disagree": 0}, "on_each_pair's_order": {"agree": 3, "disagree": 0}, "mean_difference": -0.133, "mean_absolute_difference_as_percent_of_the_mean_size": 2.9, "mean_absolute_difference_in_changes_between_members_as_percent_of_their_mean_size": 12.6}, "RPBE against r²SCAN+rVV10": {"on_each_member's_sign": {"agree": 2, "disagree": 1}, "on_each_pair's_order": {"agree": 2, "disagree": 1}, "mean_difference": -4.25, "mean_absolute_difference_as_percent_of_the_mean_size": 90.9, "mean_absolute_difference_in_changes_between_members_as_percent_of_their_mean_size": 118.1}}}, {"quantity": "the energy of the whole removal from this site, in eV", "methods_and_checks": ["A model of a step in thermal atomic layer etching. Materials and reagents are varied systematically, so this pair needn't be a known or workable etch. Each value is the energy of its equation's right side less the left, so a large positive one is a very unfavourable step. What isn't in square brackets is a gas. Each gas is the one written molecule, though some would condense or form dimers, as those of Al and Ga do strongly. Plane-wave PAW DFT, with no zero-point terms. Learned potentials proposed the structures, r²SCAN+rVV10 converged them, and any other method is a single point on those. RPBE has no dispersion term, so can put a state that dispersion binds, as it does a large adsorbed molecule, far too high. This sort missed our check against the temperatures at which chlorosilanes and TiCl₄ begin to etch fluoride powders, which tests only an order. Over 17 cases, the energy of an atom's whole removal from one flat face in r²SCAN+rVV10 put 28 of 38 like pairs (74%) in the measured order, where the mark was 75% and chance gives 50%. Those cases rest on seven slabs, and no other ligand or sort of surface was tested. With two or more ligands on the atom, one search alone can miss a far lower form. "], "members": [{"member": "1", "note": "[surface] + Hacac → [vacancy] + GaF₂(acac) + HF. In r²SCAN+rVV10 the vacancy can heal by 1.0 eV.", "r²SCAN+rVV10": 3.57, "HSE06-D3(BJ)": 3.04, "rev-vdW-DF2": 2.71, "RPBE": 1.33, "ωB97M-V": 3.28}, {"member": "2", "note": "[surface] + 2 Hacac → [vacancy] + GaF(acac)₂ + 2 HF. In r²SCAN+rVV10 the vacancy can heal by 1.0 eV.", "r²SCAN+rVV10": 3.54, "HSE06-D3(BJ)": 3.05, "rev-vdW-DF2": 2.79, "RPBE": 1.61, "ωB97M-V": 3.21}, {"member": "3", "note": "[surface] + 3 Hacac → [vacancy] + Ga(acac)₃ + 3 HF. In r²SCAN+rVV10 the vacancy can heal by 1.0 eV. Its own record lists a doubt.", "r²SCAN+rVV10": 3.39, "HSE06-D3(BJ)": 2.95, "rev-vdW-DF2": 2.72, "RPBE": 1.9, "ωB97M-V": 3.01}], "agreement": {"margin": 0.03, "all methods but RPBE": {"on_each_member's_sign": {"agree": 3, "disagree": 0}, "on_each_pair's_order": {"agree": 1, "disagree": 1, "too_close_to_tell": 1}}, "all methods": {"on_each_member's_sign": {"agree": 3, "disagree": 0}, "on_each_pair's_order": {"agree": 0, "disagree": 3}}, "HSE06-D3(BJ) against r²SCAN+rVV10": {"on_each_member's_sign": {"agree": 3, "disagree": 0}, "on_each_pair's_order": {"agree": 2, "disagree": 0, "too_close_to_tell": 1}, "mean_difference": -0.487, "mean_absolute_difference_as_percent_of_the_mean_size": 13.9, "mean_absolute_difference_in_changes_between_members_as_percent_of_their_mean_size": 50.0}, "rev-vdW-DF2 against r²SCAN+rVV10": {"on_each_member's_sign": {"agree": 3, "disagree": 0}, "on_each_pair's_order": {"agree": 1, "disagree": 0, "too_close_to_tell": 2}, "mean_difference": -0.76, "mean_absolute_difference_as_percent_of_the_mean_size": 21.7, "mean_absolute_difference_in_changes_between_members_as_percent_of_their_mean_size": 105.6}, "ωB97M-V against r²SCAN+rVV10": {"on_each_member's_sign": {"agree": 3, "disagree": 0}, "on_each_pair's_order": {"agree": 2, "disagree": 0, "too_close_to_tell": 1}, "mean_difference": -0.333, "mean_absolute_difference_as_percent_of_the_mean_size": 9.5, "mean_absolute_difference_in_changes_between_members_as_percent_of_their_mean_size": 50.0}, "RPBE against r²SCAN+rVV10": {"on_each_member's_sign": {"agree": 3, "disagree": 0}, "on_each_pair's_order": {"agree": 0, "disagree": 2, "too_close_to_tell": 1}, "mean_difference": -1.89, "mean_absolute_difference_as_percent_of_the_mean_size": 53.9, "mean_absolute_difference_in_changes_between_members_as_percent_of_their_mean_size": 416.7}}}, {"quantity": "the energy of the whole removal from the bulk crystal, in eV", "methods_and_checks": ["A model of a step in thermal atomic layer etching. Materials and reagents are varied systematically, so this pair needn't be a known or workable etch. Each value is the energy of its equation's right side less the left, so a large positive one is a very unfavourable step. What isn't in square brackets is a gas. Each gas is the one written molecule, though some would condense or form dimers, as those of Al and Ga do strongly. Plane-wave PAW DFT, with no zero-point terms. Learned potentials proposed the structures, r²SCAN+rVV10 converged them, and any other method is a single point on those. RPBE has no dispersion term, so can put a state that dispersion binds, as it does a large adsorbed molecule, far too high. This sort missed our check against the temperatures at which chlorosilanes and TiCl₄ begin to etch fluoride powders, which tests only an order. Over 17 cases, the energy of an atom's whole removal from one flat face in r²SCAN+rVV10 put 28 of 38 like pairs (74%) in the measured order, where the mark was 75% and chance gives 50%. Those cases rest on seven slabs, and no other ligand or sort of surface was tested. With two or more ligands on the atom, one search alone can miss a far lower form. "], "members": [{"member": "1", "note": "[Ga's share of the crystal] + Hacac → GaF₂(acac) + HF.", "r²SCAN+rVV10": 1.83, "HSE06-D3(BJ)": 1.46, "rev-vdW-DF2": 1.3, "RPBE": 0.41, "ωB97M-V": 1.64}, {"member": "2", "note": "[Ga's share of the crystal] + 2 Hacac → GaF(acac)₂ + 2 HF.", "r²SCAN+rVV10": 1.8, "HSE06-D3(BJ)": 1.47, "rev-vdW-DF2": 1.38, "RPBE": 0.69, "ωB97M-V": 1.57}, {"member": "3", "note": "[Ga's share of the crystal] + 3 Hacac → Ga(acac)₃ + 3 HF. Its own record lists a doubt.", "r²SCAN+rVV10": 1.65, "HSE06-D3(BJ)": 1.37, "rev-vdW-DF2": 1.32, "RPBE": 0.98, "ωB97M-V": 1.38}], "agreement": {"margin": 0.03, "all methods but RPBE": {"on_each_member's_sign": {"agree": 3, "disagree": 0}, "on_each_pair's_order": {"agree": 1, "disagree": 1, "too_close_to_tell": 1}}, "all methods": {"on_each_member's_sign": {"agree": 3, "disagree": 0}, "on_each_pair's_order": {"agree": 0, "disagree": 3}}, "HSE06-D3(BJ) against r²SCAN+rVV10": {"on_each_member's_sign": {"agree": 3, "disagree": 0}, "on_each_pair's_order": {"agree": 2, "disagree": 0, "too_close_to_tell": 1}, "mean_difference": -0.327, "mean_absolute_difference_as_percent_of_the_mean_size": 18.6, "mean_absolute_difference_in_changes_between_members_as_percent_of_their_mean_size": 50.0}, "rev-vdW-DF2 against r²SCAN+rVV10": {"on_each_member's_sign": {"agree": 3, "disagree": 0}, "on_each_pair's_order": {"agree": 1, "disagree": 0, "too_close_to_tell": 2}, "mean_difference": -0.427, "mean_absolute_difference_as_percent_of_the_mean_size": 24.2, "mean_absolute_difference_in_changes_between_members_as_percent_of_their_mean_size": 111.1}, "ωB97M-V against r²SCAN+rVV10": {"on_each_member's_sign": {"agree": 3, "disagree": 0}, "on_each_pair's_order": {"agree": 2, "disagree": 0, "too_close_to_tell": 1}, "mean_difference": -0.23, "mean_absolute_difference_as_percent_of_the_mean_size": 13.1, "mean_absolute_difference_in_changes_between_members_as_percent_of_their_mean_size": 44.4}, "RPBE against r²SCAN+rVV10": {"on_each_member's_sign": {"agree": 3, "disagree": 0}, "on_each_pair's_order": {"agree": 0, "disagree": 2, "too_close_to_tell": 1}, "mean_difference": -1.07, "mean_absolute_difference_as_percent_of_the_mean_size": 60.6, "mean_absolute_difference_in_changes_between_members_as_percent_of_their_mean_size": 416.7}}}, {"quantity": "the energy to take up the last ligand from another reagent, in eV", "methods_and_checks": ["A model of a step in thermal atomic layer etching. Materials and reagents are varied systematically, so this pair needn't be a known or workable etch. Each value is the energy of its equation's right side less the left, so a large positive one is a very unfavourable step. What isn't in square brackets is a gas. Each gas is the one written molecule, though some would condense or form dimers, as those of Al and Ga do strongly. Plane-wave PAW DFT, with no zero-point terms. Learned potentials proposed the structures, r²SCAN+rVV10 converged them, and any other method is a single point on those. RPBE has no dispersion term, so can put a state that dispersion binds, as it does a large adsorbed molecule, far too high. This sort missed our check against the temperatures at which chlorosilanes and TiCl₄ begin to etch fluoride powders, which tests only an order. Over 17 cases, the energy of an atom's whole removal from one flat face in r²SCAN+rVV10 put 28 of 38 like pairs (74%) in the measured order, where the mark was 75% and chance gives 50%. Those cases rest on seven slabs, and no other ligand or sort of surface was tested. With two or more ligands on the atom, one search alone can miss a far lower form. "], "members": [{"member": "1", "note": "[surface] + Sn(acac)₂ → [Ga with 1 acac] + SnF(acac).", "r²SCAN+rVV10": -1.46, "HSE06-D3(BJ)": -1.39, "rev-vdW-DF2": -1.28, "RPBE": -0.74, "ωB97M-V": -1.47}, {"member": "2", "note": "[Ga with 1 acac] + Sn(acac)₂ → [Ga with 2 acac] + SnF(acac). By a learned potential, the surface with 2 acac on its Ga atom and 2 F fewer is metastable by about 0.6 eV.", "r²SCAN+rVV10": -0.69, "HSE06-D3(BJ)": -0.47, "rev-vdW-DF2": -0.44, "RPBE": 0.78, "ωB97M-V": -0.72}, {"member": "3", "note": "[Ga with 2 acac] + Sn(acac)₂ → [Ga with 3 acac] + SnF(acac). With 3 acac, the Ga atom has moved 2.1 Å from its site, and is already partly removed. By a learned potential, the surface with 3 acac on its Ga atom and 3 F fewer is metastable by about 2.1 eV. Its own record lists a doubt.", "r²SCAN+rVV10": 0.89, "HSE06-D3(BJ)": 0.67, "rev-vdW-DF2": 0.8, "RPBE": 0.81, "ωB97M-V": 0.85}], "agreement": {"margin": 0.03, "all methods but RPBE": {"on_each_member's_sign": {"agree": 3, "disagree": 0}, "on_each_pair's_order": {"agree": 3, "disagree": 0}}, "all methods": {"on_each_member's_sign": {"agree": 2, "disagree": 1}, "on_each_pair's_order": {"agree": 2, "disagree": 0, "too_close_to_tell": 1}}, "HSE06-D3(BJ) against r²SCAN+rVV10": {"on_each_member's_sign": {"agree": 3, "disagree": 0}, "on_each_pair's_order": {"agree": 3, "disagree": 0}, "mean_difference": 0.0233, "mean_absolute_difference_as_percent_of_the_mean_size": 16.8, "mean_absolute_difference_in_changes_between_members_as_percent_of_their_mean_size": 18.7}, "rev-vdW-DF2 against r²SCAN+rVV10": {"on_each_member's_sign": {"agree": 3, "disagree": 0}, "on_each_pair's_order": {"agree": 3, "disagree": 0}, "mean_difference": 0.113, "mean_absolute_difference_as_percent_of_the_mean_size": 17.1, "mean_absolute_difference_in_changes_between_members_as_percent_of_their_mean_size": 14.5}, "ωB97M-V against r²SCAN+rVV10": {"on_each_member's_sign": {"agree": 3, "disagree": 0}, "on_each_pair's_order": {"agree": 3, "disagree": 0}, "mean_difference": -0.0267, "mean_absolute_difference_as_percent_of_the_mean_size": 2.6, "mean_absolute_difference_in_changes_between_members_as_percent_of_their_mean_size": 1.3}, "RPBE against r²SCAN+rVV10": {"on_each_member's_sign": {"agree": 2, "disagree": 1}, "on_each_pair's_order": {"agree": 2, "disagree": 0, "too_close_to_tell": 1}, "mean_difference": 0.703, "mean_absolute_difference_as_percent_of_the_mean_size": 74.7, "mean_absolute_difference_in_changes_between_members_as_percent_of_their_mean_size": 66.0}}}, {"quantity": "the energy of the whole removal from this site by that reagent, in eV", "methods_and_checks": ["A model of a step in thermal atomic layer etching. Materials and reagents are varied systematically, so this pair needn't be a known or workable etch. Each value is the energy of its equation's right side less the left, so a large positive one is a very unfavourable step. What isn't in square brackets is a gas. Each gas is the one written molecule, though some would condense or form dimers, as those of Al and Ga do strongly. Plane-wave PAW DFT, with no zero-point terms. Learned potentials proposed the structures, r²SCAN+rVV10 converged them, and any other method is a single point on those. RPBE has no dispersion term, so can put a state that dispersion binds, as it does a large adsorbed molecule, far too high. This sort missed our check against the temperatures at which chlorosilanes and TiCl₄ begin to etch fluoride powders, which tests only an order. Over 17 cases, the energy of an atom's whole removal from one flat face in r²SCAN+rVV10 put 28 of 38 like pairs (74%) in the measured order, where the mark was 75% and chance gives 50%. Those cases rest on seven slabs, and no other ligand or sort of surface was tested. With two or more ligands on the atom, one search alone can miss a far lower form. "], "members": [{"member": "1", "note": "[surface] + Sn(acac)₂ → [vacancy] + GaF₂(acac) + SnF(acac). In r²SCAN+rVV10 the vacancy can heal by 1.0 eV.", "r²SCAN+rVV10": 3.35, "HSE06-D3(BJ)": 2.81, "rev-vdW-DF2": 2.45, "RPBE": 0.76, "ωB97M-V": 3.13}, {"member": "2", "note": "[surface] + 2 Sn(acac)₂ → [vacancy] + GaF(acac)₂ + 2 SnF(acac). In r²SCAN+rVV10 the vacancy can heal by 1.0 eV.", "r²SCAN+rVV10": 3.08, "HSE06-D3(BJ)": 2.59, "rev-vdW-DF2": 2.26, "RPBE": 0.48, "ωB97M-V": 2.91}, {"member": "3", "note": "[surface] + 3 Sn(acac)₂ → [vacancy] + Ga(acac)₃ + 3 SnF(acac). In r²SCAN+rVV10 the vacancy can heal by 1.0 eV. Its own record lists a doubt.", "r²SCAN+rVV10": 2.7, "HSE06-D3(BJ)": 2.26, "rev-vdW-DF2": 1.94, "RPBE": 0.2, "ωB97M-V": 2.57}], "agreement": {"margin": 0.03, "all methods but RPBE": {"on_each_member's_sign": {"agree": 3, "disagree": 0}, "on_each_pair's_order": {"agree": 3, "disagree": 0}}, "all methods": {"on_each_member's_sign": {"agree": 3, "disagree": 0}, "on_each_pair's_order": {"agree": 3, "disagree": 0}}, "HSE06-D3(BJ) against r²SCAN+rVV10": {"on_each_member's_sign": {"agree": 3, "disagree": 0}, "on_each_pair's_order": {"agree": 3, "disagree": 0}, "mean_difference": -0.49, "mean_absolute_difference_as_percent_of_the_mean_size": 16.1, "mean_absolute_difference_in_changes_between_members_as_percent_of_their_mean_size": 15.4}, "rev-vdW-DF2 against r²SCAN+rVV10": {"on_each_member's_sign": {"agree": 3, "disagree": 0}, "on_each_pair's_order": {"agree": 3, "disagree": 0}, "mean_difference": -0.827, "mean_absolute_difference_as_percent_of_the_mean_size": 27.2, "mean_absolute_difference_in_changes_between_members_as_percent_of_their_mean_size": 21.5}, "ωB97M-V against r²SCAN+rVV10": {"on_each_member's_sign": {"agree": 3, "disagree": 0}, "on_each_pair's_order": {"agree": 3, "disagree": 0}, "mean_difference": -0.173, "mean_absolute_difference_as_percent_of_the_mean_size": 5.7, "mean_absolute_difference_in_changes_between_members_as_percent_of_their_mean_size": 13.8}, "RPBE against r²SCAN+rVV10": {"on_each_member's_sign": {"agree": 3, "disagree": 0}, "on_each_pair's_order": {"agree": 3, "disagree": 0}, "mean_difference": -2.56, "mean_absolute_difference_as_percent_of_the_mean_size": 84.2, "mean_absolute_difference_in_changes_between_members_as_percent_of_their_mean_size": 15.4}}}]}